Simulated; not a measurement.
{"formula": "Rb4K2SbAs", "space_group": "P-6m2", "property": "Mössbauer parameters", "of": {"nucleus": "121Sb"}, "method": {"name": "r²SCAN+rVV10", "program": "dft", "known_error": "In our tests its isomer shifts missed 16 measured ones by 0.5 mm/s on average, and its quadrupole couplings missed 83 measured ones of various elements, three of them Sb's, by 10% in the median."}, "notes": ["The parameters are for atoms at rest. Velocities are for the γ ray of 37.13 keV. The coupling is eQVzz, for the ground level's tabulated quadrupole moment Q of −543 mb (Stone, IAEA, INDC(NDS)-0833, 2021).", "The isomer shift is against InSb, from the density at the nucleus by a straight line that is fitted to the measured shifts of 16 sites. In our tests that line put InSb itself at +0.47 mm/s, and not at zero. How well it ranks similar crystals hasn't been tested.", "Spin–orbit coupling is left out, which can move the gradients at and beside Sb. In our tests it moved some heavy elements' by next to nothing, and Bi's in Bi₂Se₃ by over half."], "caution": "The crystal's structure or ground state is in some doubt; see the notes after the results.", "values": {"sites": {"Sb": {"isomer_shift_mm_per_s": 0.98, "quadrupole_coupling_mm_per_s": -2.19, "Vzz_1e21_V_per_m2": 4.99, "asymmetry": 0, "Vzz_axis": "along c (towards a neighbouring Rb)"}}}, "structure": {"cell": {"a": 5.988, "c": 10.992}, "sites": [["Rb", "2g", 0, 0, 0.3387], ["Rb", "2h", "1/3", "2/3", 0.1724], ["K", "1e", "2/3", "1/3", 0], ["K", "1f", "2/3", "1/3", 0.5], ["Sb", "1a", 0, 0, 0], ["As", "1d", "1/3", "2/3", 0.5]], "relaxed_in": "r²SCAN+rVV10", "starting_structure": "a calculated one from the Open Quantum Materials Database"}, "ground_state": {"method": "r²SCAN+rVV10", "program": "dft", "energy_above_hull_meV_per_atom": 6, "magnetic_order": "none"}, "notes_on_the_results": {"notes": ["By Löwdin's projections, Sb's valence shell holds 1.78 s and 4.79 p electrons, of which the p orbital along the axis of Vzz holds 1.58 electrons, and the two across it 1.61 each on average. These counts move charge from anions to cations, so they compare only between sites with like neighbours, and to about 0.03 electron. In our tests an imbalance of under 0.2 electron followed the gradient poorly. In a few test crystals an s electron was worth about −19 mm/s of shift, and a p electron +1.", "The remaining notes are on the crystal's structure and ground state.", "In r²SCAN+rVV10, a gap as narrow as this crystal's is often half the real one, or less."]}, "run_times": {"this_property": ["r²SCAN+rVV10 single point with electric field gradients (8 atoms, 196 k-points): 30 s on 4 vCPUs (Intel Xeon).", "r²SCAN+rVV10 single point (8 atoms, 196 k-points): 36 s on 4 vCPUs (Intel Xeon).", "Together these used 4.4 vCPU-minutes."]}}